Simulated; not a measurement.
{"formula": "Ba2Nb2O7", "space_group": "Cmc2_1", "property": "dielectric response", "method": {"name": "r²SCAN perturbation theory, at 0 K", "program": "dft", "known_error": "In our tests against measurements, in r²SCAN, electronic permittivities under 5, in transition metals' compounds, were typically 10% off (4 crystals), and static ones over 40 were from 6 to 130% too high, the largest worst (8, mostly measured at room temperature)."}, "notes": ["The indices and the reflectance, at normal incidence, hold well below the gap and above the vibrations, and the polarisability is by Clausius and Mossotti's relation. A single permittivity is a mean over directions, and the single index and the reflectance follow from the mean electronic permittivity. The principal indices are listed lowest first, and the birefringence is their spread.", "Tensors have x along a and y in the plane of a and b, and a Born tensor is that of the atom at its site's listed position, with a row for each direction of the field. An element's sites are numbered in the structure's order.", "The listed frequencies are harmonic, at Γ and transverse, with each degenerate set given once. Stability away from Γ wasn't calculated.", "The static permittivity is for a cell that keeps its shape, so it leaves out any part from a piezoelectric strain.", "The remaining notes are on the crystal's structure and ground state.", "In a wide-gap oxide of Ti, V, Nb, Ta, Mo or W, the gap in r²SCAN is typically 0 to 15% below the measured edge of absorption, by our tests."], "structure": {"cell": {"a": 4.018, "b": 27.274, "c": 6.018}, "sites": [["Ba", "4a", 0, 0.0514, 0], ["Ba", "4a", 0, 0.2008, 0.4281], ["Nb", "4a", 0, 0.3364, 0.4514], ["Nb", "4a", 0, 0.4389, 0.9934], ["O", "4a", 0, 0.0531, 0.5241], ["O", "4a", 0, 0.1528, 0.9835], ["O", "4a", 0, 0.2873, 0.6638], ["O", "4a", 0, 0.2968, 0.2121], ["O", "4a", 0, 0.3906, 0.7827], ["O", "4a", 0, 0.403, 0.2787], ["O", "4a", 0, 0.4942, 0.7898]], "relaxed_in": "r²SCAN", "starting_structure": "a guess, made by putting other elements into another crystal's structure, and relaxing or resizing it with learned potentials"}, "values": {"static_permittivity": 82.4, "electronic_permittivity": 4.42, "ionic_permittivity": 78.0, "refractive_index": 2.1, "principal_refractive_indices": [2.025, 2.111, 2.167], "birefringence": 0.142, "reflectance_below_the_gap": 0.126, "electronic_polarisability_Å3_per_formula_unit": 21.0, "static_permittivity_tensor": [[196, 0, 0], [0, 25.1, 0], [0, 0, 26.4]], "electronic_permittivity_tensor": [[4.69, 0, 0], [0, 4.1, 0], [0, 0, 4.46]], "born_charges_e": [{"site": "Ba1", "mean": 2.66, "tensor": [[2.71, 0, 0], [0, 2.44, 0.01], [0, -0.36, 2.82]]}, {"site": "Ba2", "mean": 2.99, "tensor": [[2.86, 0, 0], [0, 2.92, 0.27], [0, -0.03, 3.18]]}, {"site": "Nb1", "mean": 6.36, "tensor": [[7.27, 0, 0], [0, 5.83, -0.44], [0, -0.77, 5.98]]}, {"site": "Nb2", "mean": 6.43, "tensor": [[7.63, 0, 0], [0, 5.15, -0.79], [0, -0.39, 6.53]]}, {"site": "O1", "mean": -2.96, "tensor": [[-5.86, 0, 0], [0, -1.32, -0.04], [0, 0.01, -1.69]]}, {"site": "O2", "mean": -2.89, "tensor": [[-5.63, 0, 0], [0, -1.63, -0.03], [0, -0.03, -1.39]]}, {"site": "O3", "mean": -2.56, "tensor": [[-1.95, 0, 0], [0, -2.77, 0.96], [0, 1.08, -2.96]]}, {"site": "O4", "mean": -2.24, "tensor": [[-1.55, 0, 0], [0, -2.14, -1.0], [0, -1.06, -3.03]]}, {"site": "O5", "mean": -2.26, "tensor": [[-1.42, 0, 0], [0, -2.42, -1.3], [0, -1.59, -2.93]]}, {"site": "O6", "mean": -2.95, "tensor": [[-1.96, 0, 0], [0, -3.17, 1.74], [0, 1.63, -3.73]]}, {"site": "O7", "mean": -2.58, "tensor": [[-2.09, 0, 0], [0, -2.89, 1.16], [0, 1.26, -2.77]]}], "infrared_active_frequencies_cm-1": [39, 42, 51, 64, 65, 73, 78, 80, 101, 113, 128, 131, 136, 145, 146, 146, 163, 175, 179, 225, 234, 246, 255, 274, 281, 288, 307, 308, 314, 330, 331, 358, 360, 370, 370, 391, 403, 420, 437, 438, 457, 494, 532, 578, 613, 662, 690, 728, 783, 819, 857, 862], "permittivity_that_each_adds": [2.23, 2.23, 8.66, 0.3, 0.17, 39.9, 0.17, 2.22, 5.37, 0.32, 1.27, 0.25, 0.02, 0.25, 8.49, 0.36, 0.0, 0.08, 0.41, 0.37, 0.0, 0.0, 0.59, 0.16, 0.0, 0.19, 0.24, 0.16, 0.0, 0.69, 0.06, 0.0, 0.02, 0.67, 0.04, 0.05, 0.04, 0.16, 0.05, 0.04, 0.04, 0.45, 0.38, 0.53, 0.13, 0.09, 0.08, 0.0, 0.07, 0.01, 0.01, 0.01], "other_optical_frequencies_cm-1": [39, 64, 95, 104, 183, 262, 289, 322, 351, 450, 481], "highest_polar_longitudinal_frequency_cm-1": 873}, "ground_state": {"method": "r²SCAN", "program": "dft", "energy_above_hull_meV_per_atom": 10, "magnetic_order": "none"}, "notes_on_the_results": {"notes": ["Of the 78.0 that the ions add to the mean permittivity, 39.9 comes from the vibration at 73 cm⁻¹ (kinetic energy 52% Nb, 31% Ba and 17% O), 8.66 from that at 51 cm⁻¹ (74% Nb and 20% Ba) and 8.49 from that at 146 cm⁻¹ (60% O and 36% Ba). The lowest vibration that adds 0.1 or more is at 39 cm⁻¹ (47% Ba, 34% Nb and 19% O), and adds 2.23. The polar vibrations' mean frequency, weighted by what each adds and taken over inverse squares, is 71 cm⁻¹.", "The lowest optical vibration's kinetic energy is 47% Ba, 34% Nb and 19% O, and the highest one's 90% O and 10% Nb."]}, "run_times": {"this_property": ["r²SCAN DFPT Γ-point phonons, permittivity and Born charges with their ground state (22 atoms, 40 k-points, 80-point k-mesh for the field's response in a reduced basis): 18 min on 16 vCPUs (AMD EPYC)."]}}